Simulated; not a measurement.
{"step": "Ti(CH3)Cl3* → TiCl3* + CH3*", "face": "Ti₅Si₃(0001)", "about": "Part of a network of reactions for the thermal atomic layer deposition of Ti5Si3 on itself. The slab was cut from the crystal at rev-vdW-DF2's lattice (a = 7.444, c = 5.105 Å), and is 7.7 Å thick, with its lowest 53% of atoms held and Si and Ti outermost. In rev-vdW-DF2 it had the lowest surface energy of 13 endings of 3 low-index faces that aren't polar, each in its smallest cell, at chemical potentials midway between those of the film's equilibria with its two neighbouring solids. It's a magnet in rev-vdW-DF2, with up to 0.3 μB on an atom, and the learned potentials that proposed its structures take no spin. In rev-vdW-DF2's tests of this slab with Cl, CO and an adatom, a finer k-mesh than the energies' moved an energy of adsorption by up to 0.005 eV (0.2%), and more held layers by 0.08 eV (3.8%), where the percentages are of those energies' mean size. The moments lie in the slab's held underside, and the calculated crystal has none. They vary by a few μB a cell with the method and the k-mesh, at little cost in energy. r²SCAN+rVV10 would make the clean slab a stronger magnet, and 10 meV an atom lower than without spin, but that state isn't used.", "method": "Plane-wave PAW DFT in our DFT code. rev-vdW-DF2 made the structures and vibrations, from starts that learned potentials proposed, and r²SCAN+rVV10, optB88-vdW and RPBE are single points on those structures. optB88-vdW is close kin to rev-vdW-DF2, so their agreement shows little, and RPBE has no dispersion, so it binds large fragments too weakly. A star marks what is adsorbed. Each fragment is alone in its cell on a clean face, where a film that grows is crowded and rough. Energies are electronic, with no zero-point energy unless they say so. The slab is Ti54Si36, with its lowest 48 atoms held, in a cell of 1.44 nm² by 25 Å, with a dipole correction. Its k-mesh is 2×2 shifted for structures and 3×3 shifted for energies, which are extrapolated from a Gaussian smearing of 0.2 eV. Each energy had a search for lower electronic states. rev-vdW-DF2's also tested for a magnet, and the other methods have spin only where it found one. Wavenumbers are with the slab held still, so by the reduced mass the stretch of a bond to one of its atoms is too low, by up to about half where that atom is much the lighter. Reactants and products are each at their lowest found, and apart, from runs that aren't among those timed here. For a metal complex that any cycle doses, a whole silane, H2, O2, O3 and N2O, that is only among the forms in which it lands from the gas. Free molecules and solids were relaxed in rev-vdW-DF2 too, in cells and meshes of their own, and each method has one cutoff for them and the slab. Atoms count as bonded within 1.22 times the sum of their covalent radii plus 0.1 Å, and hollows of different stacking aren't told apart.", "search": "The learned potential PET-MAD began 18 scans and 40 guesses with the bonds half made, and refined the lowest, which it also tried at 24 other places. Another learned potential climbed from 32 copies of the lowest tops. DFT tried 4 of the lowest paths, and a lower one may exist. Moves between sites and conformers are taken to be faster than the step. One calculator jumped between all these structures, which is the likely cause of any warning on its trajectory's energy.", "known_errors": ["Against 15 barriers of small molecules on Ru, Rh, Ir and NiAl, derived from measurements (three are those of functionals that match molecular beams, one of them RPBE), the mean absolute error was 0.41 eV (46% of the mean size) in rev-vdW-DF2, 0.50 (55%) in r²SCAN+rVV10, 0.35 (39%) in optB88-vdW and 0.16 (18%) in RPBE. On average rev-vdW-DF2 put the 7 from the gas 0.56 eV (77%) too low, the 5 splittings on the surface 0.29 eV (31%) too low and the 3 recombinations 0.28 eV (22%) too high. In rev-vdW-DF2, 29 differences between them of over 0.2 eV (0.87 on average) were 58% off, and 86% had the right sign. So rev-vdW-DF2 missed our pass mark (0.2 eV and 25%, with differences under 50% off and 85% right in sign). RPBE met it. Trends between faces are barely tested. No measured case had a halogen, a precursor or a large ligand, or was on Mo or a silicide.", "In all 26 whole reactions that were checked against tabulated enthalpies (of metal halides, carbonyls and RuO₄), all four methods put the way from the gaseous precursor to the film too far uphill, by a mean 1.6 to 1.9 eV a molecule (47% to 57% of the mean size). Their spread doesn't show this error, and how it's shared among the steps is unknown.", "A random 162 steps were searched again on PET-MAD alone, about three times as hard and from another seed. In rev-vdW-DF2 its top was over 0.1 eV lower (about 14% of a typical barrier) in 24, and that much higher in 11. Only 10 of the lower ones were converged saddles that lead to the products, and those were at most 0.5 eV lower.", "As a test of the program alone, VASP made r²SCAN+rVV10 single points on the same structures for 1099 steps of smaller fragments without spin. Its barriers differed from our DFT code's by a mean 0.004 eV (0.6% of their mean size), and by at most 0.03."], "outcome": "The top is a saddle that was converged on DFT's forces, with a negative curvature along its mode. DFT relaxations from its two sides gave the structures before and after it. Those could stop at 0.05 eV/Å, so either may be a shelf and no true minimum.", "top_above_the_reactants_eV": {"rev-vdW-DF2": 0.21, "r²SCAN+rVV10": 0.27, "optB88-vdW": 0.24, "RPBE": 0.58, "range": "0.37 eV, 114% of their mean size (0.06 eV without RPBE)"}, "top_above_the_free_molecule_eV": {"rev-vdW-DF2": -2.66, "r²SCAN+rVV10": -2.74, "optB88-vdW": -2.58, "RPBE": -0.81, "range": "1.93 eV, 88% of their mean size (0.16 eV without RPBE)", "signs": "agree"}, "reaction_energy_eV": {"rev-vdW-DF2": -1.97, "r²SCAN+rVV10": -2.03, "optB88-vdW": -1.88, "RPBE": -1.68, "range": "0.35 eV, 19% of their mean size (0.15 eV without RPBE)", "signs": "agree"}, "rates": {"about": "By transition-state theory, at kT/h over the highest in free energy of the top and the two sides, with no tunnelling, diffusion or count of equivalent paths. Where two fragments meet, a constant is per site, and is to be multiplied by both coverages. The adsorbate's atoms vibrate harmonically on a rigid slab, with imaginary modes and those under 50 cm⁻¹ raised to that, which understates the entropy of what is loosely bound.", "°C": [200, 300, 400], "forward": {"rev-vdW-DF2_zero_point_change_to_the_top_eV": -0.08, "rev-vdW-DF2_prefactor_over_the_top_at_300_°C_per_s": "8.9e+12", "log10_rate_constant_per_s": {"rev-vdW-DF2": [11.5, 11.8, 12.0], "r²SCAN+rVV10": [10.9, 11.3, 11.6], "optB88-vdW": [11.2, 11.6, 11.8], "RPBE": [7.6, 8.6, 9.3], "range": [3.9, 3.2, 2.7], "range_without_RPBE": [0.6, 0.5, 0.4]}}, "backward": {"rev-vdW-DF2_zero_point_change_to_the_top_eV": -0.05, "rev-vdW-DF2_prefactor_over_the_top_at_300_°C_per_s": "2.2e+13", "log10_rate_constant_per_s": {"rev-vdW-DF2": [-9.4, -5.4, -2.6], "r²SCAN+rVV10": [-10.7, -6.4, -3.4], "optB88-vdW": [-8.8, -4.9, -2.1], "RPBE": [-10.3, -6.1, -3.2], "range": [1.9, 1.5, 1.3], "range_without_RPBE": [1.9, 1.5, 1.3]}}, "from_the_gas": {"about": "Of an ideal gas that is trapped at every collision, and then either leaves or takes this step, on 15 sites a nm².", "collisions_per_site_and_s_at_10_Pa": [6200.0, 5600.0, 5200.0], "log10_chance_per_collision": {"rev-vdW-DF2": [0.0, 0.0, 0.0], "r²SCAN+rVV10": [0.0, 0.0, 0.0], "optB88-vdW": [0.0, 0.0, 0.0], "RPBE": [0.0, 0.0, -0.1], "range": [0.0, 0.0, 0.1], "range_without_RPBE": [0.0, 0.0, 0.0]}}}, "in_rev-vdW-DF2": {"apart": {"Ti(CH3)Cl3*": "Ti to 3 Si and 4 Ti; Cl to 1 Ti (×3)", "TiCl3*": "Ti to 3 Si and 4 Ti; Cl to 1 Ti (×3)", "CH3*": "C to 3 Ti"}, "along_the_path": {"before": {"eV_against_the_top_on_the_structures_mesh": -0.09, "parting_Ti1–C2_Å": 2.32, "bonded": "Ti to 1 Si and 2 Ti; C to 3 Ti; Cl to 1 Ti (×3)"}, "top": {"eV_against_the_top_on_the_structures_mesh": 0.0, "parting_Ti1–C2_Å": 2.82, "bonded": "Ti to 1 Si and 3 Ti; C to 3 Ti; Cl to 1 Ti (×3)"}, "after": {"eV_against_the_top_on_the_structures_mesh": -0.51, "parting_Ti1–C2_Å": 3.54, "bonded": "Ti to 1 Si and 3 Ti; C to 3 Ti; H to 1 Ti; Cl to 1 Ti (×3)"}}, "at_the_top": {"bonds_to_the_slab_Å": {"Ti1–Si(s)": [2.38], "Ti1–Ti(s)": [3.04, 3.04, 3.36], "C2–Ti(s)": [2.36, 2.46, 2.46], "Cl6–Ti(s)": [2.47], "Cl7–Ti(s)": [2.6], "Cl8–Ti(s)": [2.6]}, "own_bonds_Å": {"C2–H3": 1.12, "C2–H4": 1.1, "C2–H5": 1.12, "Ti1–Cl6": 2.33, "Ti1–Cl7": 2.33, "Ti1–Cl8": 2.33}, "bader_charge_e": -1.16, "bader_charges_e": {"Ti1": 1.47, "C2": -0.7, "H3": -0.0, "H4": 0.03, "H5": 0.0, "Cl6": -0.65, "Cl7": -0.65, "Cl8": -0.65}, "work_function_eV": {"clean": 4.54, "with_it": 4.44}, "d_band_centre_of_the_bonded_atoms_when_clean_eV": 0.95, "moment_of_the_cell_μB": {"clean": 2.07, "with_it": 2.5}, "largest_move_of_a_slab_atom_Å": 0.39, "wavenumbers_cm-1": "121i 96i 67 80 98 103 139 141 178 193 231 280 300 323 334 363 435 504 1136 1353 1385 2658 2719 2939", "structure_Å": "Ti1 0.00 0.00 1.98; C2 -2.41 1.39 1.52; H3 -2.56 2.51 1.58; H4 -2.04 1.19 2.54; H5 -3.44 0.93 1.58; Cl6 1.97 -1.14 2.51; Cl7 -1.78 -1.43 2.45; Cl8 0.36 2.25 2.45; Ti(s) -2.28 -0.57 0.05; Ti(s) 2.42 -1.40 0.10; Ti(s) -0.64 2.26 0.05; Si(s) 0.19 -0.11 -0.39; Ti(s) -3.78 2.18 -0.23"}}, "doubts": ["Some of these results are doubtful; see the notes after them."], "notes_on_the_results": {"doubts": ["Ti(CH3)Cl3* has no spin in r²SCAN+rVV10, which would make the slab a stronger magnet. Its energy includes rev-vdW-DF2's change with spin less the clean slab's, of -0.03 eV.", "Ti(CH3)Cl3* had the program's warning on its electronic state: unconfirmed state.", "TiCl3* has no spin in r²SCAN+rVV10, which would make the slab a stronger magnet. Its energy includes rev-vdW-DF2's change with spin less the clean slab's, of -0.03 eV.", "TiCl3* had the program's warning on its electronic state: changed order, unconfirmed state.", "CH3* has no spin in r²SCAN+rVV10, which would make the slab a stronger magnet. Its energy includes rev-vdW-DF2's change with spin less the clean slab's, of -0.03 eV.", "CH3* had the program's warning on its electronic state: unconfirmed state.", "The top has a second imaginary mode, of 96i cm⁻¹, so a lower structure may lie near.", "The top has no spin in r²SCAN+rVV10, which would make the slab a stronger magnet. Its energy includes rev-vdW-DF2's change with spin less the clean slab's, of -0.02 eV.", "The top had the program's warning on its electronic state: unconfirmed state.", "On PET-MAD the molecule broke as it landed in 39 of 112 tries, so it probably also has a faster way to split than this one."]}, "run_times": ["a search for a fragment's poses with the learned potential PET-MAD (98 atoms): 937 s on 16 vCPUs (Intel Xeon).", "a search for a step's saddles with the learned potential PET-MAD (98 atoms): 1,154 s on 16 vCPUs (Intel Xeon).", "rev-vdW-DF2 search for a saddle and its ends in our DFT code, with the learned potential PET-MAD choosing the steps, 2 runs (98 atoms): 2,149 to 4,089 s each on 16 vCPUs (AMD EPYC, Intel Xeon).", "rev-vdW-DF2 relaxation of a slab in our DFT code (90 atoms): 360 s on 16 vCPUs (AMD EPYC).", "rev-vdW-DF2 single point on a slab in our DFT code, with a search for lower electronic states, 5 runs (90 to 98 atoms): 38 to 9,352 s each on 16 vCPUs (AMD EPYC, Intel Xeon).", "r²SCAN+rVV10 single point on a slab in our DFT code, with a search for lower electronic states, 2 runs (90 to 98 atoms): 334 to 412 s each on 16 vCPUs (Intel Xeon).", "optB88-vdW single point on a slab in our DFT code, with a search for lower electronic states, 2 runs (90 to 98 atoms): 889 to 932 s each on 16 vCPUs (AMD EPYC).", "RPBE single point on a slab in our DFT code, with a search for lower electronic states, 2 runs (90 to 98 atoms): 1,175 to 1,244 s each on 16 vCPUs (AMD EPYC).", "searches for saddles and their ends with a learned potential, and not DFT (98 atoms): 49 s on one shared H100.", "rev-vdW-DF2 force constants of an adsorbate by finite differences in our DFT code, 2 runs (98 atoms): 712 to 1,107 s each on 16 vCPUs (AMD EPYC, Intel Xeon)."]}